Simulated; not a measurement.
{"formula": "NdOs4Sb12", "space_group": "Im-3", "property": "Mössbauer parameters", "of": {"nucleus": "189Os"}, "method": {"name": "r²SCAN", "program": "our DFT code", "known_error": "These runs use's own PAW data, which differ from the ground state's."}, "notes": ["The parameters are for atoms at rest. Velocities are for the γ ray of 36.2 keV. The coupling is eQVzz, for the ground level's tabulated quadrupole moment Q of +860 mb (Stone, IAEA, INDC(NDS)-0833, 2021).", "The isomer shift is against a source of ¹⁸⁹Ir, from the density at the nucleus by a straight line that is fitted to the measured shifts of 5 sites. So few sites, none of them in an alloy, make the known error itself unsure, and three of them are complex ions, which we calculated in salts of our own choice. We haven't compared this nucleus's calculated couplings with measured ones. Any hyperfine field from the 4f moments of Nd is left out.", "Spin–orbit coupling is left out, which can move the gradients at and beside Os and Sb. In our tests it moved some heavy elements' by next to nothing, and Bi's in Bi₂Se₃ by over half.", "The remaining notes are on the crystal's structure and ground state.", "Nd is calculated as trivalent, with its 4f electrons held in the core, so their moment and levels are left out. Its PAW file is pslibrary's, regenerated with an added f projector that was set by agreement with VASP.", "The ground state's values with spin–orbit coupling are our DFT code's without it, plus the changes that VASP finds in r²SCAN, since our DFT code can't add it with our PAW files that hold 4f electrons in the core."], "structure": {"cell": {"a": 9.362}, "sites": [["Nd", "2a", 0, 0, 0], ["Os", "8c", 0.25, 0.25, 0.25], ["Sb", "24g", 0, 0.1565, 0.3396]], "relaxed_in": "r²SCAN", "starting_structure": "a calculated one from the Materials Project"}, "values": {"sites": {"Os": {"isomer_shift_mm_per_s": 0.74, "quadrupole_coupling_mm_per_s": 10.01, "Vzz_1e21_V_per_m2": 14.1, "asymmetry": 0, "Vzz_axis": "along ⟨111⟩"}}}, "ground_state": {"method": "r²SCAN", "program": "our DFT code", "energy_above_hull_meV_per_atom": 0, "magnetic_order_without_4f_moments": "none"}, "notes_on_the_results": {"notes": ["By Löwdin's projections in our DFT code, Os's d orbitals hold 7.36 electrons, and dxy + dx²−y² − (dxz + dyz)/2 − dz² is +0.08, with z along the axis of Vzz. These counts move charge from anions to cations, so they compare only between sites with like neighbours, and to about 0.03 electron. A positive imbalance makes Vzz more positive, but uneven p orbitals, which aren't counted, often outweigh it.", "The remaining notes are on the crystal's structure and ground state.", "The ground state's Fermi level lies about 0.6 eV below a gap of about 0.4 eV, with 1 hole between them for every 17 atoms."]}, "run_times": {"this_property": ["Our DFT code, r²SCAN single point with electric field gradients (17 atoms, 8×8×8 k-mesh): 48 s on 4 vCPUs (Intel Xeon).", "Our DFT code, r²SCAN single point with electric field gradients on a coarser k-mesh as a check (17 atoms, 6×6×6 k-mesh): 47 s on 4 vCPUs (Intel Xeon).", "Our DFT code, r²SCAN single point (17 atoms, 6×6×6 k-mesh): 36 s on 4 vCPUs (AMD EPYC).", "Together these used 8.7 vCPU-minutes."]}}